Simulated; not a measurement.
{"formula": "Ta5Nb4Fe", "space_group": "P4/mmm", "property": "Bader charges", "method": {"name": "r²SCAN, with Bader's analysis of the density", "program": "our DFT code", "known_error": "In our tests on over 100 crystals, our DFT code's and VASP's mean charges of an element differed by 0.01 e in the median, and by about 0.3 e at most, in perchlorates, where our DFT code's match a calculation with all the electrons."}, "notes": ["Sites are numbered by element in the order of the structure's list, and are given only where an element's atoms differ by 0.05 e or more.", "A Bader charge is not an oxidation state: in a salt it's usually smaller, and in an alloy it also counts how the atoms share the space.", "Our own script averages the atoms' charges, and gives any maximum of the density on a bond between two like atoms of a non-metal or metalloid to those atoms.", "Electrons between the atoms, as in an electride, count as an atom's unless the density has a maximum there.", "The values leave out spin–orbit coupling.", "The remaining notes are on the crystal's structure and ground state.", "r²SCAN puts the magnetic metals Cr, Fe and Co too low in energy beside many of their compounds, so one that has been made can seem unstable, most of all where that element is among its competing phases.", "r²SCAN can give a metal moments that are too large, or that the real one lacks, and can choose the wrong order."], "caution": "The crystal's structure or ground state is in some doubt; see the notes after the results.", "structure": {"cell": {"a": 3.256, "c": 16.347}, "sites": [["Ta", "1a", 0, 0, 0], ["Ta", "2g", 0, 0, 0.2067], ["Ta", "2g", 0, 0, 0.4095], ["Nb", "2h", 0.5, 0.5, 0.1026], ["Nb", "2h", 0.5, 0.5, 0.3071], ["Fe", "1d", 0.5, 0.5, 0.5]], "relaxed_in": "r²SCAN", "starting_structure": "a calculated one from the Alexandria database"}, "values": {"mean_charges_e": {"Ta": 0.07, "Nb": 0.1, "Fe": -0.74}, "charges_of_unlike_sites_e": {"Ta1": -0.11, "Ta2": -0.08, "Ta3": 0.3}, "mean_basin_volumes_Å3": {"Ta": 18.1, "Nb": 16.9, "Fe": 15.2}}, "ground_state": {"method": "r²SCAN", "program": "our DFT code", "energy_above_hull_meV_per_atom": 38, "magnetic_order": "antiferromagnetic", "kind_of_order_is_decided_in_this_method": false}, "notes_on_the_results": {"notes": ["The remaining notes are on the crystal's structure and ground state.", "The magnetic order is undecided, since the lowest states are too close to rank with confidence."]}, "run_times": {"this_property": ["Our DFT code, r²SCAN single point with Bader charges (20 atoms, 484 k-points, spin-polarised): 68 s on 16 vCPUs (AMD EPYC)."]}}